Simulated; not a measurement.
{"formula": "Sc4C2TeSe", "space_group": "P-6m2", "property": "band gap", "method": {"name": "HSE06, without phonons or spin–orbit coupling, but for the values that name the coupling", "program": "dft", "known_error": "In our tests HSE06 closed several narrow gaps, of up to 0.3 eV, and an optical one of 0.75 eV. A zero can also be false where the real crystal has a lower symmetry."}, "notes": ["The calculation keeps the crystal's symmetry, so it could miss a gap that needs orbitals or charges to order, or atoms to pair."], "values": {"band_gap_eV": 0.0, "band_gap_with_spin_orbit_eV": 0.0}, "structure": {"cell": {"a": 3.535, "c": 12.774}, "sites": [["Sc", "2g", 0, 0, 0.3555], ["Sc", "2h", "1/3", "2/3", 0.1689], ["C", "2i", "2/3", "1/3", 0.2594], ["Te", "1a", 0, 0, 0], ["Se", "1d", "1/3", "2/3", 0.5]], "relaxed_in": "r²SCAN", "starting_structure": "a calculated one from the Open Quantum Materials Database"}, "ground_state": {"method": "r²SCAN", "program": "dft", "energy_above_hull_meV_per_atom": 0, "band_gap_eV": 0.0, "band_gap_with_spin_orbit_eV": 0.0, "magnetic_order": "none"}, "notes_on_the_results": {"notes": ["When HSE06 is made self-consistent with spin–orbit coupling, there is still no gap."]}, "run_times": {"this_property": ["HSE06 single point with band energies (8 atoms, 192 k-points, bands at 3 k-points): 72 s on 16 vCPUs (AMD EPYC).", "r²SCAN+SOC single point with band energies (8 atoms, 300 k-points, with a search for the band edges over many further k-points): 13 s on 16 vCPUs (AMD EPYC).", "HSE06+SOC single point (8 atoms, 192 k-points): 4.9 min on 16 vCPUs (AMD EPYC).", "Together these used 1.7 vCPU-hours."]}}